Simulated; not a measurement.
{"formula": "MgCd2ZnTe4", "space_group": "I-4", "property": "point defect", "of": {"defect": "Cd on Zn's site"}, "method": {"name": "r²SCAN+rVV10 supercell at one k-point, searched from several starting structures in PBEsol, corrected for its size, and set against HSE06's band edges", "program": "VASP 6.6.1, with our DFT code for the band edges and the permittivity, and pydefect 0.10.1 for the correction", "known_error": "This sort of defect wasn't checked systematically, but donors' levels deeper than 0.1 eV were 0.4 eV from measured ones on average, and anion vacancies' 0.6 eV; formation energies were 0.5 eV off for Schottky and Frenkel pairs, nearly all in halides, and a like calculation of neutral oxygen vacancies was 0.8 eV off."}, "notes": ["Charges from +2 to −2 were calculated, in a supercell of 48 atoms whose images lie 11.9 Å apart. There, at one mean-value k-point, away from Γ, VASP relaxed 13 defect structures with PBEsol, and then, with r²SCAN+rVV10, the best at each charge that the defect held. A relaxation stops, often at its first step in the second functional, once it is predicted to gain under 4 meV more in the first or 8 meV in the second, and that gain is counted. One that runs out of steps may have up to 50 meV left. The size correction (after Kumagai and Oba) uses a static permittivity of 9.5 to 9.6 by axis.", "An electron that might trap itself beside it wasn't sought. Only the nearest neighbours are listed, so longer bonds may be left out.", "The remaining notes are on the crystal's structure and ground state.", "The gap in r²SCAN+rVV10 is typically 20 to 30% too narrow, by our tests.", "With spin–orbit coupling a gap in r²SCAN+rVV10 is usually too narrow, so it needn't be nearer the real one than the gap without."], "values": {"host_band_gap_eV": 2.14, "stable_charges": [0], "transition_levels": [], "formation_energy_with_fermi_level_at_valence_band_top_eV": {"0": 0.01}, "formation_energy_with_fermi_level_in_mid_gap_eV": 0.01, "growth_for_these_energies": {"favours_the_defect": "most", "chemical_potentials_from_elements_at_0_K_eV": {"Cd": 0.0, "Zn": -0.04}, "in_equilibrium_with": ["the phases into which the crystal would decompose, in its place", "solid CdTe from the Materials Project", "solid MgTe from the Materials Project"]}}, "structure": {"cell": {"a": 6.387, "c": 12.766}, "sites": [["Mg", "2a", 0, 0, 0], ["Cd", "2b", 0, 0, 0.5], ["Cd", "2c", 0, 0.5, 0.25], ["Zn", "2d", 0, 0.5, 0.75], ["Te", "8g", 0.2345, 0.2593, 0.8711]], "relaxed_in": "r²SCAN+rVV10", "starting_structure": "a calculated one from the Open Quantum Materials Database"}, "ground_state": {"method": "r²SCAN+rVV10", "program": "our DFT code", "energy_above_hull_meV_per_atom": 8, "magnetic_order": "none"}, "notes_on_the_results": {"notes": ["Aligned by the mean electrostatic potential, HSE06's valence-band top lies 0.25 eV below r²SCAN+rVV10's, and its conduction-band bottom 0.16 eV above r²SCAN+rVV10's, whose gap is 1.74 eV with the supercell's settings. These values leave out spin–orbit coupling, which narrows the ground state's gap by 0.26 eV. Unless it is said below, a deep level stays put while those edges move, so its depth changes by that edge's shift.", "The defect is neutral at every Fermi level, with no level in the gap.", "At a charge of 0, it has 4 Te at 2.80 Å, where Zn had 4 Te at 2.64 Å.", "These energies put the crystal 8 meV per atom above its competing phases of other formulas, which is within the functional's error, so it is taken as level with them, which narrows the chemical potentials' range or fixes them."]}, "run_times": {"this_property": ["Our DFT code, r²SCAN single point, 2 runs (8 atoms): 14 s (128 k-points) and 20 s (32 k-points) on 4 vCPUs.", "Our DFT code, r²SCAN single point with band energies (8 atoms, 32 k-points, bands at 49 k-points): 5 s on 16 vCPUs (AMD EPYC).", "Our DFT code, r²SCAN single point with band energies, 2 runs (8 atoms): 6 s (75 k-points, bands at 4 k-points) and 12 s (32 k-points, bands at 13 k-points) on 4 vCPUs.", "Our DFT code, HSE06 single point with band energies (8 atoms, 32 k-points, bands at 1 k-point): 43 s on 16 vCPUs (Intel Xeon).", "Our DFT code, r²SCAN DFPT Γ-point phonons, permittivity and Born charges with their ground state (8 atoms, 75 k-points, 7×7×7 k-mesh for the density and further k-points of its own for the field's response): 3.4 min on 4 vCPUs (Intel Xeon 6975P-C).", "pydefect, finite-size charge corrections, 12 runs: 2 s each on 4 vCPUs (Intel Xeon), summing to 24 s.", "Its runs, timed or not, include those on the perfect crystal, and any on an element, but not those behind its hull of competing phases."]}}